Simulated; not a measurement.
{"formula": "MnAg3Au4", "space_group": "I4/mmm", "property": "Bader charges", "method": {"name": "r²SCAN, with Bader's analysis of the density", "program": "our DFT code", "known_error": "In our tests on over 100 crystals, our DFT code's and VASP's mean charges of an element differed by 0.01 e in the median, and by about 0.3 e at most, in perchlorates, where our DFT code's match a calculation with all the electrons."}, "notes": ["Sites are numbered by element in the order of the structure's list, and are given only where an element's atoms differ by 0.05 e or more.", "A Bader charge is not an oxidation state: in a salt it's usually smaller, and in an alloy it also counts how the atoms share the space.", "Our own script averages the atoms' charges, and gives any maximum of the density on a bond between two like atoms of a non-metal or metalloid to those atoms.", "Electrons between the atoms, as in an electride, count as an atom's unless the density has a maximum there.", "The values leave out spin–orbit coupling.", "The remaining notes are on the crystal's structure and ground state.", "r²SCAN can give a metal moments that are too large, or that the real one lacks, and can choose the wrong order."], "values": {"mean_charges_e": {"Mn": 1.04, "Ag": 0.15, "Au": -0.37}, "charges_of_unlike_sites_e": {"Ag1": 0.08, "Ag2": 0.19}, "mean_basin_volumes_Å3": {"Mn": 11.4, "Ag": 16.0, "Au": 19.5}}, "structure": {"cell": {"a": 4.117, "c": 16.193}, "sites": [["Mn", "2a", 0, 0, 0], ["Ag", "2b", 0, 0, 0.5], ["Ag", "4e", 0, 0, 0.2511], ["Au", "8g", 0, 0.5, 0.1215]], "relaxed_in": "r²SCAN", "starting_structure": "a calculated one from the Alexandria database"}, "ground_state": {"method": "r²SCAN", "program": "our DFT code", "energy_above_hull_meV_per_atom": 23, "magnetic_order": "ferromagnetic"}, "run_times": {"this_property": ["Our DFT code, r²SCAN single point with Bader charges (8 atoms, 800 k-points, spin-polarised): 2.0 min on 4 vCPUs (Intel Xeon)."]}}